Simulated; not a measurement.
{"formula": "K2CeAcO4", "space_group": "P2/m", "property": "Bader charges", "method": {"name": "r²SCAN+U (U = 1 eV on Ce), with Bader's analysis of the density", "program": "our DFT code", "known_error": "In our tests on over 100 crystals, our DFT code's and VASP's mean charges of an element differed by 0.01 e in the median, and by about 0.3 e at most, in perchlorates, where our DFT code's match a calculation with all the electrons."}, "notes": ["A Bader charge is not an oxidation state: in a salt it's usually smaller, and in an alloy it also counts how the atoms share the space.", "Our own script averages the atoms' charges, and gives any maximum of the density on a bond between two like atoms of a non-metal or metalloid to those atoms.", "The values leave out spin–orbit coupling.", "The remaining notes are on the crystal's structure and ground state.", "In our tests on UO₂, CeO₂ and CeF₃, the gap in r²SCAN+U was about 1 to 3 eV too narrow (against the measured gaps in Chen and Kaltsoyannis, J. Phys. Chem. C 126, 11426, 2022; Lukens et al., Chemical Science, 2023; and Itoh et al., Journal of Luminescence, 2009).", "r²SCAN+U can choose the wrong magnetic order, or give one to a crystal that really has none."], "caution": "The crystal's structure or ground state is in some doubt; see the notes after the results.", "values": {"mean_charges_e": {"K": 0.81, "Ce": 2.03, "Ac": 2.15, "O": -1.45}, "mean_basin_volumes_Å3": {"K": 20.3, "Ce": 19.0, "Ac": 22.4, "O": 17.7}}, "structure": {"cell": {"a": 6.513, "b": 3.756, "c": 6.608, "beta": 109.24}, "sites": [["K", "1a", 0, 0, 0], ["K", "1e", 0.5, 0.5, 0], ["Ce", "1f", 0, 0.5, 0.5], ["Ac", "1g", 0.5, 0, 0.5], ["O", "2m", 0.2228, 0, 0.6937], ["O", "2n", 0.2572, 0.5, 0.3041]], "relaxed_in": "r²SCAN+U (U = 1 eV on Ce)", "starting_structure": "a calculated one from the Alexandria database"}, "ground_state": {"method": "r²SCAN+U", "program": "our DFT code", "energy_above_hull_meV_per_atom": 10, "magnetic_order": "antiferromagnetic", "kind_of_order_is_decided_in_this_method": false}, "notes_on_the_results": {"notes": ["The remaining notes are on the crystal's structure and ground state.", "The magnetic order is undecided, since the lowest states are too close to rank with confidence.", "The gap depends on the order: in r²SCAN+U and on the same k-points, another state, with a net moment of 1.0 μB per formula unit, has a gap that is 0.08 eV narrower."]}, "run_times": {"this_property": ["Our DFT code, r²SCAN+U single point with Bader charges (16 atoms, 120 k-points, spin-polarised): 26 s on 16 vCPUs (Intel Xeon)."]}}